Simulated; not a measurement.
{"formula": "MgBeO2", "space_group": "Pna2_1", "property": "lattice thermal conductivity", "of": {"temperature_K": 600}, "method": {"name": "the phonons' Boltzmann equation with three-phonon, four-phonon and isotope scattering, and wave-like tunnelling between branches, on forces from r²SCAN", "program": "The DFT code, phono3py 4.13 and FourPhonon 1.3, with our own scripts for the force constants", "known_error": "In our test of r²SCAN near 300 K on 44 crystals that are bonded in three dimensions, it lay typically 13% above single crystals' measured values and 50% above polycrystals', and one in ten was off by a factor of 2."}, "notes": ["Mg and Be are ordered here on sites with like surroundings, over which a real sample may mix them at random. The conductivity is the ordered model's. Scattering by disorder is left out, so the disordered alloy's may be several times lower, above all where it mixes unlike masses.", "The conductivity is a mean over directions, for the perfect lattice as it is at 0 K, whether or not that survives to this temperature.", "The force constants were fitted to the forces in 86 randomly displaced supercells, with Born charges found by perturbation theory with r²SCAN.", "The strongest bonds set the cubic forces' share, which says little of a loosely held atom.", "The carriers' medians are weighted by the heat that each mode carries, and that of the free path needn't be the product of the other two. These medians follow whichever modes still carry the heat, so more scattering can raise them.", "Branches are counted from the lowest at each wavevector.", "The phonons' mesh has 441 wavevectors, and a listed mode's share of the heat is that of all its equivalent wavevectors together. The modes nearest Γ also stand for the longer waves that the mesh misses, so their shares, and those of the lowest frequencies, depend on the mesh.", "Tunnelling between branches is in the conductivity, and is left out of the shares of the heat and of the medians.", "An element's sites are numbered in the order in which the structure lists them.", "Wavevectors q are in the reciprocal axes of the conventional cell.", "The remaining notes are on the crystal's structure and ground state.", "The gap in r²SCAN is typically 20 to 30% too narrow, by our tests."], "structure": {"cell": {"a": 5.135, "b": 6.017, "c": 4.679}, "sites": [["Mg", "4a", 0.099, 0.1213, 0], ["Be", "4a", 0.0703, 0.6247, 0.0152], ["O", "4a", 0.0468, 0.5982, 0.3634], ["O", "4a", 0.1083, 0.1504, 0.4261]], "relaxed_in": "r²SCAN", "starting_structure": "a calculated one from the Alexandria database"}, "values": {"conductivity_W_per_m_K": 11, "conductivity_by_axis_W_per_m_K": {"a": 9.6, "b": 11, "c": 12}, "isotopically_pure_conductivity_W_per_m_K": 11, "conductivity_in_100_nm_grains_W_per_m_K": 8.1, "conductivity_by_axis_within_one_100_nm_grain_W_per_m_K": {"a": 7.6, "b": 8.0, "c": 8.7}, "frequency_below_which_heat_is_carried_in_100_nm_grains_cm-1": {"50%": 155, "90%": 456}, "percent_of_heat_by_the_lowest_three_branches_in_100_nm_grains": 55, "lattice_thermal_diffusivity_mm2_per_s": 2.6, "isochoric_heat_capacity_MJ_per_m3_K": 4.01, "heat_carriers": {"median_free_path_nm": 20, "median_speed_km_per_s": 4.7, "median_lifetime_ps": 4.0, "percent_of_heat_capacity_that_carries_half_the_heat": 0.96}, "frequency_below_which_heat_is_carried_cm-1": {"50%": 123, "90%": 421}, "percent_of_heat_by_frequency_cm-1": {"0 to 100": 35, "100 to 200": 37, "200 to 300": 11, "300 to 400": 5, "400 to 500": 6, "500 to 600": 2, "over 600": 4}, "percent_of_heat_by_branch": {"1": 21, "2": 22, "3": 22, "4": 6, "5": 3, "6": 2, "7 to 48": 24}, "modes_that_carry_the_most_heat": [{"branch": 3, "at": "q = (0, 1/7, 1/9)", "equivalent_wavevectors": 4, "frequency_cm-1": 109, "speed_km_per_s": 9.5, "lifetime_ps": 7.9, "percent_of_heat": 2.9}, {"branch": 1, "at": "q = (0, 0, 1/9)", "equivalent_wavevectors": 2, "frequency_cm-1": 39, "speed_km_per_s": 4.9, "lifetime_ps": 51, "percent_of_heat": 2.9}, {"branch": 3, "at": "q = (1/7, 1/7, 1/9)", "equivalent_wavevectors": 8, "frequency_cm-1": 139, "speed_km_per_s": 9.0, "lifetime_ps": 4.5, "percent_of_heat": 2.8}, {"branch": 3, "at": "q = (0, 1/7, 0)", "equivalent_wavevectors": 2, "frequency_cm-1": 74, "speed_km_per_s": 9.2, "lifetime_ps": 14, "percent_of_heat": 2.7}, {"branch": 3, "at": "q = (1/7, 0, 1/9)", "equivalent_wavevectors": 4, "frequency_cm-1": 110, "speed_km_per_s": 8.8, "lifetime_ps": 7.2, "percent_of_heat": 2.5}, {"branch": 2, "at": "q = (0, 0, 1/9)", "equivalent_wavevectors": 2, "frequency_cm-1": 46, "speed_km_per_s": 5.7, "lifetime_ps": 31, "percent_of_heat": 2.4}, {"branch": 2, "at": "q = (0, 1/7, 0)", "equivalent_wavevectors": 2, "frequency_cm-1": 47, "speed_km_per_s": 5.9, "lifetime_ps": 24, "percent_of_heat": 1.9}, {"branch": 3, "at": "q = (0, 0, 1/9)", "equivalent_wavevectors": 2, "frequency_cm-1": 79, "speed_km_per_s": 9.8, "lifetime_ps": 8.5, "percent_of_heat": 1.9}], "heat_capacity_weighted_anharmonic_linewidth_percent_of_frequency": 2.0, "cubic_forces_at_classical_thermal_displacements_percent_of_harmonic": 20, "four_phonon_percent_of_heat_carrying_phonons_scattering": 8, "tunnelling_percent_of_conductivity": 9}, "ground_state": {"method": "r²SCAN", "program": "dft", "energy_above_hull_meV_per_atom": 103, "magnetic_order": "none"}, "notes_on_the_results": {"notes": ["The conductivity would be 8% higher without four-phonon scattering, and 1% lower in the relaxation-time approximation.", "Our own correction for the longest sound waves, which phono3py's mesh samples poorly, gives 13% of the conductivity.", "The grains' walls are taken to scatter every phonon. The conductivity in grains includes 0.93 W/(m K) of tunnelling, which was calculated again with the walls' scattering added to the modes' widths. The values by axis within one grain include tunnelling.", "Tunnelling isn't calculated again for the mean values without four-phonon scattering and with one isotope of each element, but is held at 0.92 W/(m K).", "By the fitted force constants, the lowest optical mode at Γ is 197 cm⁻¹, moving the atoms mostly along b, with 47% of its kinetic energy on Mg and 46% on O (27% on O2 and 19% on O1); and the lowest mode of the waves that double the cell, at q = (0, 1/2, 1/2), is 110 cm⁻¹, with 60% of its kinetic energy on Mg and 38% on O (26% on O2 and 12% on O1). A mode can be low because its atoms are heavy, so these shares needn't show which atom is held most loosely.", "A separate calculation of its harmonic spectrum, by frozen waves, found no imaginary mode at its own wavevectors."]}, "run_times": {"this_property": ["Drawing of randomly displaced supercells: 2 s on 4 vCPUs (AMD EPYC).", "r²SCAN single point, 52 runs: from 7 s (64 atoms, 2×2×2 k-mesh) to 15 s (80 atoms, 12 k-points) on 16 vCPUs, summing to 8.6 min.", "r²SCAN single point, 38 runs: from 9 s (64 atoms, 3 k-points) to 20 s (80 atoms, 4 k-points) on 4 vCPUs (AMD EPYC), summing to 9.2 min.", "r²SCAN DFPT permittivity and Born charges with their ground state (16 atoms, 72 k-points, further k-points of its own for the field's response): 10 s on 16 vCPUs (AMD EPYC).", "phono3py and FourPhonon, phonon Boltzmann transport with three-phonon scattering and randomly sampled four-phonon processes, after a fit of force constants to given forces (16 atoms, 441 three-phonon q-points): 3.7 min on 16 vCPUs (AMD EPYC).", "Together these used 3.9 vCPU-hours."]}}